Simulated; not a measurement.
{"formula": "MoMnGe", "space_group": "I4/mmm", "property": "magnetocrystalline anisotropy and orbital moments", "method": {"name": "r²SCAN with spin–orbit coupling, in the projected form, by second variation, summed by tetrahedra, without the spins' canting", "program": "dft", "known_error": "On 20 ferromagnetic metals in our tests, given their measured structures and orders, it had the measured easy direction for 16 and the anisotropy constant within a factor of two for 10, but another order can reverse its sign. r²SCAN has no unique form for spins that can tilt. On 60 random magnets with small cells, in the DFT code but with smearing, older PAW data and coarser k-meshes, the spin–orbit part in its multicollinear form, which we trust less, differed from the projected form's by a median of 21%, and had the other sign for 6."}, "notes": ["In the calculated order, spins are opposed in all of the Mn–Mn pairs at 2.59 Å and in none at 3.66 Å. The real crystal's pattern can be another.", "The anisotropy is for 0 K, and includes the dipolar energy. We haven't tested the orbital moments against measurements.", "The remaining notes are on the crystal's structure and ground state.", "r²SCAN can give a metal moments that are too large, or that the real one lacks, and can choose the wrong order.", "r²SCAN's large moments on Mn made several metals' volumes over 5% too large in our tests."], "values": {"anisotropy_constant_MJ_per_m3": -2.4, "anisotropy_energy_meV_per_magnetic_atom": -0.66, "easy_plane_at_right_angles_to": "c", "direction_is_clear_of_the_k_point_error": true, "orbital_moments_μB": {"spins along c": {"Mn": 0.018}, "spins along a": {"Mn": 0.032}}}, "structure": {"cell": {"a": 3.664, "c": 13.093}, "sites": [["Mo", "4e", 0, 0, 0.1622], ["Mn", "4c", 0, 0.5, 0], ["Ge", "4e", 0, 0, 0.3608]], "relaxed_in": "r²SCAN", "starting_structure": "a calculated one from the Alexandria database"}, "ground_state": {"method": "r²SCAN", "program": "dft", "energy_above_hull_meV_per_atom": 112, "magnetic_order": "antiferromagnetic"}, "notes_on_the_results": {"notes": ["Spin–orbit coupling is added to the collinear state by second variation. In r²SCAN the spin moments within atomic spheres are Mn ±3.12 μB.", "The spins lie in the plane at right angles to c. Along c they cost 0.66 meV per magnetic atom more, so K = −2.40 MJ/m³, to within about 0.04 from the k-points and how they are summed.", "In meV per magnetic atom, the energy along a less that along c is made of −0.71 from spin–orbit coupling in second variation with smearing, −0.01 from removing the smearing and +0.06 from the dipolar fields between the atoms (without a sample's shape). Half the change in each element's spin–orbit energy is Mo −0.44, Mn −0.22, Ge −0.04. That splits what two elements cause together equally between them, and would add up to the first part if second order were exact.", "Orbital moments are means over a site's atoms, projected on orthogonalised (Löwdin) atomic orbitals, in second variation, and positive where parallel to the atom's spin.", "The dipolar part is summed over the spin density of the run without spin–orbit coupling. It leaves out each atom's field on itself, taking an atom to be all the points that lie nearest to it.", "In its projected form, r²SCAN sees the spin density only along the direction that is being tested, so a tilt of the spins away from that direction has no exchange field. Symmetry lets the spins cant when they lie along some of these directions. The projected form leaves out the energy of that canting, which can exceed the whole anisotropy, and reverse its sign.", "The finest k-mesh has 1,600 points. The directions' energies are summed on it by tetrahedra, which have no smearing but converge more slowly with the k-mesh. The density, the spin and orbital moments and the elements' shares have a Gaussian smearing of 0.1 eV. The PAW data and the cutoff, of 528 eV, are the defaults of the DFT code."]}, "run_times": {"this_property": ["r²SCAN single point (12 atoms, 200 k-points, spin-polarised): 21 s on 4 vCPUs (Intel Xeon).", "NumPy and SciPy, dipolar sum over the spin density: 5 s on 4 vCPUs (Intel Xeon).", "r²SCAN single point with force-theorem magnetic anisotropy, continued from the converged state (12 atoms, 200 k-points, 1,600-point k-mesh for the non-self-consistent bands, spin-polarised): 3.1 min on 4 vCPUs (Intel Xeon).", "Together these used 14 vCPU-minutes."]}}